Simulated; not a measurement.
{"formula": "MgRhAg2", "space_group": "P4/mmm", "property": "Bader charges", "method": {"name": "r²SCAN, with Bader's analysis of the density", "program": "our DFT code", "known_error": "In our tests on over 100 crystals, our DFT code's and VASP's mean charges of an element differed by 0.01 e in the median, and by about 0.3 e at most, in perchlorates, where our DFT code's match a calculation with all the electrons."}, "notes": ["A Bader charge is not an oxidation state: in a salt it's usually smaller, and in an alloy it also counts how the atoms share the space.", "Our own script averages the atoms' charges, and gives any maximum of the density on a bond between two like atoms of a non-metal or metalloid to those atoms.", "Electrons between the atoms, as in an electride, count as an atom's unless the density has a maximum there."], "structure": {"cell": {"a": 3.901, "c": 4.237}, "sites": [["Mg", "1a", 0, 0, 0], ["Rh", "1c", 0.5, 0.5, 0], ["Ag", "2e", 0, 0.5, 0.5]], "relaxed_in": "r²SCAN", "starting_structure": "a calculated one from the Alexandria database"}, "values": {"mean_charges_e": {"Mg": 1.59, "Rh": -0.88, "Ag": -0.36}, "mean_basin_volumes_Å3": {"Mg": 5.7, "Rh": 21.5, "Ag": 18.6}}, "ground_state": {"method": "r²SCAN", "program": "our DFT code", "energy_above_hull_meV_per_atom": 97, "magnetic_order": "none"}, "run_times": {"this_property": ["Our DFT code, r²SCAN single point with Bader charges (4 atoms, 3,168 k-points): 19 s on 4 vCPUs (Intel Xeon)."]}}